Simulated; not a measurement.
{"formula": "Ho5Co2Bi", "space_group": "I4/mcm", "property": "altermagnetism and spin splitting", "method": {"name": "r²SCAN", "program": "our DFT code", "known_error": "Its classing of a given order agreed with a second analysis for all 137 antiferromagnets in our tests, so it is as sure as the calculated order and structure."}, "notes": ["The class leaves out the moments of the 4f electrons that are held in the core, and so holds only while those have no order of their own.", "The values leave out spin–orbit coupling.", "The remaining notes are on the crystal's structure and ground state.", "Ho is calculated as trivalent, with its 4f electrons held in the core, so their moment and levels are left out. Its PAW file is pslibrary's, regenerated with an added f projector that was set by agreement with VASP.", "r²SCAN puts the magnetic metals Cr, Fe and Co too low in energy beside many of their compounds, so one that has been made can seem unstable, most of all where that element is among its competing phases.", "The ground state's values with spin–orbit coupling are our DFT code's without it, plus the changes that VASP finds in r²SCAN, since our DFT code can't add it with our PAW files that hold 4f electrons in the core.", "r²SCAN can give a metal moments that are too large, or that the real one lacks, and can choose the wrong order."], "caution": "The crystal's structure or ground state is in some doubt; see the notes after the results.", "values": {"is_altermagnet_without_4f_moments": false, "largest_spin_moment_within_a_sphere_without_4f_moments_μB": 1.08, "best_other_order_less_best_altermagnet_meV_per_magnetic_atom": -14}, "structure": {"cell": {"a": 7.655, "c": 13.257}, "sites": [["Ho", "4c", 0, 0, 0], ["Ho", "16l", 0.1547, 0.6547, 0.1317], ["Co", "8h", 0.3632, 0.8632, 0], ["Bi", "4a", 0, 0, 0.25]], "relaxed_in": "r²SCAN", "starting_structure": "a calculated one from the Materials Project"}, "ground_state": {"method": "r²SCAN", "program": "our DFT code", "energy_above_hull_meV_per_atom": 51, "magnetic_order_without_4f_moments": "antiferromagnetic"}, "notes_on_the_results": {"notes": ["In the calculated order, spins are parallel out to 2.96 Å, and opposed in half of the Co–Co pairs at 4.20 Å and in all at 5.94 Å. The real crystal's pattern can be another.", "It isn't an altermagnet, since a translation takes one spin's atoms to the other's, which makes the two spins' bands the same at every k-point. Of the orders that were searched, the best altermagnet lies 14 meV per Co higher. That compares the best order of each sort on the structure and k-points of the search's rougher runs, and so leaves out what each gains by relaxing.", "The remaining notes are on the crystal's structure and ground state.", "In its magnetic order, a distortion shifts atoms by up to 0.01 Å, which is averaged out in the structure that is given."]}}